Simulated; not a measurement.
{"material": "amorphous B₆₀N₄₀ at 2.316 g/cm³", "family": "covalent amorphous films", "design": {"base": "B", "second": "N", "second_percent": 40, "third": null, "third_percent": 0, "fourth": null, "fourth_percent": 0, "packing": 69}, "nominal_atomic_percent": {"B": 60.0, "N": 40.0}, "method": "One cell of this glass, which learned potentials quenched from the melt and DFT then relaxed. One cell's values scatter about the glass's. Springs hindered gas molecules from forming while it was hot, and where there is Si they also hinder any O from bonding to C or H. The density is an input. So fast a quench leaves far more dangling bonds than a real film has, and the composition may really crystallise or unmix. VASP then calculated the cells in r²SCAN+rVV10 at one k-point, without spin. A learned potential proposes how the ions follow a strain or a field, and directions in which it slides are pinned. That can leave one cell's modulus a fifth too high. The moduli are Voigt's averages, an upper bound. Neighbours are counted within 0.4 Å of the sum of their covalent radii but not across four-membered rings, and their means are over the atoms other than hydrogen. The mean bond length averages each kind of bond's median, and leaves out bonds to hydrogen. The formation energy is from the elements' crystals and molecules, with no correction. The electrons' responses are plain r²SCAN's. The spectrum is of independent electrons on a finer mesh, with the empty bands raised by HSE06's shift. The index is at 633 nm, from ε∞ in a finite field, with that spectrum's dispersion.", "check_against_measurements": {"summary": "Against measurements on deposited films, at their measured densities, this method's mean error, and its root-mean-square error in a change, were: Young's modulus 15% high and 31% (9 cases, and 4 with no value); index 31% high and 76% (10 cases, and 7 with no value); dielectric constant κ 4% low and 23% (13 cases, and 1 with no value). Over amorphous materials of all sorts, they were 1% high and 2% for 50 bond lengths, and 1% high and 13% for 53 coordination numbers. The index did no better than predicting no change. No formation energy or thermal conductivity was compared.", "properties": {"Young's modulus": {"bar": "missed, with an error in a change of 31%, against a bar of 22% and 143% for predicting no change", "least_change_taken_as_resolved": "37%"}, "dielectric constant κ": {"bar": "missed, with an error in a change of 23%, against a bar of 15% and 40% for predicting no change", "least_change_taken_as_resolved": "27%"}, "mean bond length": {"bar": "missed, with an error in a change of 2.7% among films, against a bar of 2% and 22% for predicting no change", "least_change_taken_as_resolved": "4%"}, "mean coordination number": {"bar": "missed, with an error in a change of 13% (15% among films), against a bar of 10% and 69% for predicting no change", "least_change_taken_as_resolved": "17%"}}, "failed": {"refractive index": "an error in a change of 76%, against a bar of 3.5% and 18% for predicting no change"}}, "atoms_in_the_cell": {"B": 60, "N": 40}, "density_g_per_cm3": 2.316, "youngs_modulus_gpa": 225.13, "mean_coordination": 3.58, "mean_bond_length_angstrom": 1.562, "formation_energy_ev_per_atom": -0.667, "pressure_gpa": -1.694, "bulk_modulus_gpa": 165.084, "shear_modulus_gpa": 88.445, "failures": [], "structure_from_the_learned_potential": {"cubic_cell_side_angstrom": 9.534, "positions_angstrom": {"B": [[7.908, 8.709, 9.426], [1.071, 1.557, 0.584], [6.424, 9.531, 2.803], [7.18, 7.256, 0.851], [8.989, 4.973, 5.698], [5.879, 0.9, 0.527], [8.191, 3.927, 7.438], [8.414, 4.143, 2.189], [3.208, 6.925, 1.0], [4.042, 4.527, 4.769], [4.472, 8.998, 0.976], [7.844, 3.839, 9.329], [3.018, 0.473, 6.291], [1.784, 3.547, 8.404], [6.373, 3.06, 9.105], [7.664, 1.895, 8.762], [7.86, 6.086, 4.951], [8.909, 7.784, 6.492], [8.83, 7.685, 1.081], [0.32, 9.403, 2.7], [4.491, 3.027, 1.061], [3.395, 7.622, 6.678], [4.139, 1.079, 2.698], [2.436, 2.83, 2.355], [6.438, 4.49, 3.743], [7.426, 8.633, 4.81], [7.598, 0.782, 5.301], [4.841, 6.148, 1.446], [2.943, 1.444, 8.466], [3.617, 9.158, 5.006], [5.717, 2.778, 5.312], [8.261, 0.982, 1.476], [6.548, 2.8, 7.467], [9.471, 5.209, 7.35], [1.247, 7.097, 2.582], [4.911, 6.463, 8.433], [8.222, 7.98, 7.939], [8.4, 6.114, 0.384], [6.654, 4.421, 8.228], [7.203, 6.725, 8.692], [3.523, 5.636, 2.414], [7.196, 2.216, 3.464], [9.06, 2.847, 8.587], [8.818, 6.474, 8.165], [0.509, 0.893, 5.404], [3.969, 4.634, 0.923], [3.906, 3.227, 6.952], [9.518, 7.784, 9.065], [1.766, 7.855, 7.242], [2.466, 1.592, 4.453], [0.993, 8.236, 4.744], [0.85, 3.623, 3.862], [1.166, 3.602, 1.414], [2.349, 4.751, 1.306], [1.786, 4.279, 6.135], [2.978, 6.792, 4.364], [2.205, 8.893, 0.014], [4.498, 9.012, 8.118], [6.439, 7.022, 3.136], [8.396, 2.187, 7.178]], "N": [[5.142, 9.354, 9.345], [0.689, 4.288, 5.131], [8.031, 7.472, 5.364], [4.471, 7.666, 7.662], [5.523, 2.329, 0.443], [2.114, 6.196, 1.702], [3.021, 2.833, 8.102], [6.824, 5.902, 3.93], [5.229, 0.271, 1.994], [3.256, 4.058, 5.932], [3.607, 0.49, 7.579], [0.808, 2.919, 9.455], [0.49, 9.477, 4.162], [3.499, 5.545, 3.896], [0.786, 8.025, 6.192], [3.706, 2.273, 2.036], [5.316, 3.919, 4.495], [0.202, 3.843, 2.571], [7.476, 1.044, 2.688], [3.492, 0.646, 3.906], [1.396, 8.057, 8.656], [0.234, 8.03, 2.177], [1.308, 4.549, 7.49], [8.795, 1.302, 5.991], [3.162, 8.368, 0.951], [8.276, 4.745, 0.868], [4.13, 6.075, 0.099], [6.124, 5.786, 8.131], [2.121, 0.841, 9.477], [6.67, 1.859, 4.777], [7.308, 3.601, 3.04], [3.723, 7.734, 5.207], [6.046, 6.854, 1.739], [1.943, 2.655, 3.676], [7.455, 0.701, 0.217], [0.146, 0.98, 1.611], [5.253, 2.683, 6.669], [1.889, 1.288, 5.78], [1.691, 7.26, 3.921], [6.653, 8.386, 3.6]]}}, "structure_relaxed_by_dft": {"cubic_cell_side_angstrom": 9.534, "positions_angstrom": {"B": [[7.89, 8.693, 9.372], [1.162, 1.671, 0.718], [6.448, 9.501, 2.808], [7.177, 7.242, 0.794], [8.87, 4.807, 5.74], [5.869, 0.866, 0.556], [8.174, 3.888, 7.318], [8.426, 4.12, 2.273], [3.188, 6.942, 0.995], [4.005, 4.494, 4.735], [4.451, 9.001, 1.039], [7.744, 3.978, 9.451], [2.936, 0.231, 6.502], [1.809, 3.55, 8.433], [6.408, 3.028, 9.119], [7.679, 1.761, 8.679], [7.821, 6.039, 4.945], [8.892, 7.798, 6.433], [8.861, 7.716, 1.005], [0.319, 9.4, 2.69], [4.494, 3.04, 1.091], [3.415, 8.015, 6.498], [4.212, 1.128, 2.798], [2.375, 2.653, 2.371], [6.401, 4.445, 3.724], [7.451, 8.588, 4.758], [7.613, 0.748, 5.268], [4.837, 6.199, 1.377], [3.049, 1.518, 8.539], [3.649, 9.099, 4.988], [5.714, 2.757, 5.299], [8.283, 0.975, 1.458], [6.582, 2.736, 7.442], [9.533, 5.151, 7.568], [1.168, 7.057, 2.528], [4.869, 6.518, 8.32], [8.255, 7.979, 7.89], [8.42, 6.118, 0.376], [6.668, 4.486, 8.139], [7.203, 6.774, 8.678], [3.575, 5.612, 2.363], [7.213, 2.159, 3.472], [8.983, 2.894, 8.679], [8.864, 6.484, 8.228], [0.532, 0.821, 5.406], [3.96, 4.654, 0.898], [3.907, 3.27, 6.961], [0.009, 7.942, 9.002], [1.742, 8.19, 7.182], [2.531, 1.591, 4.582], [0.955, 8.171, 4.694], [0.842, 3.563, 3.914], [1.2, 3.548, 1.481], [2.318, 4.786, 1.307], [1.766, 4.284, 6.162], [2.896, 6.719, 4.274], [2.239, 9.019, 0.042], [4.529, 9.038, 8.175], [6.454, 6.988, 3.112], [8.343, 2.139, 7.12]], "N": [[5.163, 9.296, 9.422], [0.626, 4.242, 5.213], [8.051, 7.412, 5.312], [4.428, 7.742, 7.585], [5.545, 2.33, 0.459], [2.03, 6.198, 1.588], [3.056, 2.9, 8.133], [6.809, 5.849, 3.907], [5.238, 0.293, 2.053], [3.23, 4.077, 5.933], [3.716, 0.569, 7.662], [0.772, 2.964, 9.449], [0.512, 9.445, 4.143], [3.47, 5.477, 3.821], [0.764, 8.009, 6.147], [3.732, 2.274, 2.094], [5.283, 3.876, 4.47], [0.215, 3.835, 2.627], [7.502, 1.001, 2.672], [3.623, 0.726, 4.062], [1.395, 8.308, 8.593], [0.201, 8.042, 2.142], [1.323, 4.566, 7.54], [8.815, 1.264, 5.986], [3.135, 8.395, 0.99], [8.246, 4.77, 0.951], [4.12, 6.112, 0.033], [6.115, 5.815, 8.036], [2.229, 0.961, 0.029], [6.664, 1.812, 4.783], [7.317, 3.554, 3.069], [3.627, 7.705, 5.027], [6.065, 6.856, 1.707], [1.935, 2.602, 3.751], [7.463, 0.661, 0.191], [0.158, 0.964, 1.598], [5.276, 2.739, 6.682], [1.918, 1.161, 5.84], [1.576, 7.133, 3.884], [6.673, 8.339, 3.573]]}}, "run_times": ["melt and quenches on learned NEPs in LAMMPS, and an anneal on PET-MAD-S 1.6, 6 runs (100 atoms): 5,758 to 7,219 s each on 4 vCPUs (AMD EPYC).", "r²SCAN+rVV10 relaxation in VASP, 4 runs (100 atoms): 497 to 1,055 s each on 16 vCPUs (AMD EPYC).", "r²SCAN response to a field in VASP, 2 runs (100 atoms): 441 to 1,264 s each on 16 vCPUs (AMD EPYC, Intel Xeon).", "r²SCAN+rVV10 force constants in VASP, with no result: 351 s on 16 vCPUs (AMD EPYC).", "r²SCAN+rVV10 elastic constants in VASP, 4 runs (100 atoms): 628 to 2,399 s each on 16 vCPUs (AMD EPYC, Intel Xeon).", "HSE06 levels in VASP, 2 runs (100 atoms): 71 to 91 s each on 16 vCPUs (AMD EPYC).", "r²SCAN optical spectrum in VASP, 2 runs (100 atoms): 119 to 304 s each on 16 vCPUs (AMD EPYC).", "r²SCAN response to a field in VASP (again, by damped steps, as the Born charges had missed their sum rule) (100 atoms): 1,446 s on 16 vCPUs (Intel Xeon).", "r²SCAN+rVV10 force constants in VASP (100 atoms): 342 s on 16 vCPUs (Intel Xeon)."]}